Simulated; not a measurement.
{"formula": "InTeSe", "space_group": "P2_1/c", "property": "band gap under pressure", "method": {"name": "r²SCAN+rVV10, from cells of slightly less and more volume with the shape and atoms relaxed, at 0 K", "program": "dft", "known_error": "In our tests of r²SCAN on nine mostly stiff crystals without moments, the gap's dE/d ln V was on average 1.0 eV from the measured one and its dE/dP 7 meV per GPa, though a soft crystal's error per GPa can be many times that."}, "notes": ["Its molecules, chains or layers are only weakly bound to one another, so the modulus, and any slope per GPa, is rough.", "The slopes leave out spin–orbit coupling, which can change them.", "The remaining notes are on the crystal's structure and ground state.", "Without spin–orbit coupling, a narrow gap in r²SCAN+rVV10 of a compound of Sb, Te, Hg or Tl can be too wide as well as too narrow."], "values": {"gap_slope_with_pressure_meV_per_GPa": -79.6, "gap_slope_with_log_volume_eV": 1.56, "least_direct_gap_slope_with_log_volume_eV": 1.16, "hydrostatic_bulk_modulus_GPa": 19.6}, "structure": {"cell": {"a": 8.142, "b": 6.38, "c": 7.414, "beta": 107.22}, "sites": [["In", "4e", 0.1875, 0.159, 0.3659], ["Te", "4e", 0.357, 0.0284, 0.7305], ["Se", "4e", 0.0991, 0.6417, 0.6013]], "relaxed_in": "r²SCAN+rVV10", "starting_structure": "a calculated one from the Alexandria database"}, "ground_state": {"method": "r²SCAN+rVV10", "program": "dft", "energy_above_hull_meV_per_atom": 105, "band_gap_eV": 1.03, "band_gap_with_spin_orbit_eV": 1.02, "magnetic_order": "none"}, "notes_on_the_results": {"notes": ["With 2% less and more volume (steps of 0.02 in ln V), and the shape and atoms relaxed, the pressure changes by +0.43 and −0.36 GPa, which is a bulk modulus of 19.6 GPa. Each 1% of volume changes a by 0.60%, b by 0.15% and c by 0.28%, and the angles too.", "The r²SCAN+rVV10 gap changes by −30 meV when squeezed and by +32 meV when stretched, so dE/d ln V is 1.56 eV and dE/dP is −79.6 meV per GPa.", "The least direct gap changes by −23 meV when squeezed and by +23 meV when stretched, so its dE/d ln V is 1.16 eV and its dE/dP is −59.1 meV per GPa."]}, "run_times": {"this_property": ["r²SCAN+rVV10 relaxation in a fixed cell, 9 runs (12 atoms, 120 k-points): from 16 s (1 step) to 52 s (6 steps) on 16 vCPUs (AMD EPYC), summing to 4.3 min.", "r²SCAN+rVV10 single point with band energies, 3 runs (12 atoms, 24 k-points, bands at 53 k-points): 9 to 11 s each on 16 vCPUs (AMD EPYC), summing to 31 s.", "Together these used 78 vCPU-minutes."]}}